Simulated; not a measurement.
{"material": "amorphous Be₀.₈Ti₀.₂O₁.₀₃N₀.₁₁ on GaN", "family": "amorphous insulators on GaN and silicon carbide", "design": {"channel": "GaN", "host": "Be", "guest": "Ti", "share": 0.2, "nitrogen": 0.1}, "what": "one cell of amorphous Be₀.₈Ti₀.₂O₁.₀₃N₀.₁₁", "formula": "Be52Ti13N8O66", "method": "Quenched from the melt with the learned potential PET-MAD, which also gave the vibrations, and relaxed with its cell in r²SCAN (our DFT code). The gap with vibrations is from one snapshot, so its difference from the gap at rest is noisy. A gap is at Γ. It passes over one filled level for every 20 anions, and up to as many empty ones that are spread over fewer than ten atoms. The optical permittivity is from r²SCAN in VASP.", "check_against_measurements": {"summary": "Barriers for holes were compared with 18 photoemission values from three groups, mostly of simple oxides on GaN. A change of insulator within one group's values was 0.63 eV off, against 1.03 eV for predicting no change, but among the metal oxides alone it was hardly better than predicting no change. Barriers for electrons failed the same check (1.6 eV off, no better than no change), and oxynitrides, the interface's own dipole and the other properties are unchecked.", "properties": {"barrier for holes": {"bar": "missed, with an error in a change of 0.63 eV, where 0.5 was allowed and predicting no change gives 1.03", "least_change_taken_as_resolved": "0.65 eV"}}, "failed": {"barrier for electrons": "an error in a change of 1.63 eV, against a bar of 0.50 and 1.60 for predicting no change"}}, "known_limit": "Against 12 measured cases on GaN and SiC, ten of this method's conduction edges were within about 0.8 eV, as often high as low. MgO's was about 3 eV too low, and that of an oxide of Al and Ti 1.5 eV too high. So a change in the barrier for electrons between insulators was no better than predicting none.", "caveats": ["By our own rule, a cell is partly crystallised if its cations' strongest Bragg peak is over half a perfect crystal's. Glassy ones have 0.15 to 0.4 of it, and some lie between.", "The hybrid's gaps of these glasses can miss those of real films by about 2 eV either way. Silica's is 9.9 eV against a measured 8.9 (Afanas'ev and Stesmans, 2000), and MgO's barriers on GaN are 2.3 eV for holes and 0.1 for electrons, against a measured 1.2 and 2.8 (Supardan and colleagues, 2019)."], "quench_ps": 14.7, "partly_crystallised": false, "density_g_cm3": 2.766, "optical_permittivity_zz": 3.511, "gap_ev": {"r2scan": 2.95, "hse06": 4.07, "dielectric_dependent_pbe0": 5.16, "dielectric_dependent_pbe0_with_vibrations": 5.257}, "cations": {"Be": {"anions_around": 3.577, "median_bond_angstrom": 1.612}, "Ti": {"anions_around": 5.231, "median_bond_angstrom": 1.921}}, "largest_force_left_ev_angstrom": 0.044, "structure_from_learned_potential": {"lattice_angstrom": [[11.112, 0.0, 0.0], [0.0, 11.112, 0.0], [0.0, 0.0, 11.112]], "sites_fractional": [["O", 0.8619, 0.8763, 0.7666], ["O", 0.521, 0.2547, 0.7428], ["O", 0.8946, 0.2323, 0.2457], ["Be", 0.7365, 0.064, 0.5182], ["O", 0.952, 0.9558, 0.3606], ["Be", 0.2851, 0.1235, 0.5906], ["Be", 0.1257, 0.2229, 0.4944], ["O", 0.0156, 0.761, 0.9577], ["O", 0.1682, 0.5256, 0.5842], ["Be", 0.2494, 0.2467, 0.9016], ["O", 0.0008, 0.3112, 0.8164], ["O", 0.0199, 0.5328, 0.2767], ["O", 0.413, 0.8361, 0.1439], ["Be", 0.0869, 0.895, 0.985], ["O", 0.5997, 0.5039, 0.3642], ["O", 0.909, 0.1533, 0.9618], ["Be", 0.3829, 0.589, 0.9165], ["Be", 0.9524, 0.0808, 0.4195], ["Be", 0.6495, 0.8465, 0.6244], ["Be", 0.4693, 0.7519, 0.4948], ["O", 0.6237, 0.4897, 0.0355], ["O", 0.7399, 0.3046, 0.9168], ["Be", 0.0942, 0.292, 0.0869], ["Be", 0.6928, 0.8059, 0.1924], ["O", 0.0816, 0.1461, 0.1216], ["O", 0.1628, 0.8958, 0.4317], ["O", 0.5055, 0.8732, 0.5735], ["O", 0.4, 0.5641, 0.7749], ["Be", 0.1417, 0.4676, 0.2423], ["Be", 0.5066, 0.3915, 0.0513], ["Ti", 0.3245, 0.5574, 0.5216], ["Ti", 0.7845, 0.4691, 0.7075], ["Be", 0.5901, 0.5844, 0.4856], ["N", 0.0756, 0.5278, 0.8127], ["Be", 0.7642, 0.2328, 0.2938], ["Be", 0.3553, 0.3321, 0.485], ["O", 0.1136, 0.7562, 0.7117], ["O", 0.8187, 0.5932, 0.4095], ["O", 0.9719, 0.8985, 0.5745], ["Be", 0.7466, 0.4776, 0.3579], ["O", 0.4184, 0.072, 0.6041], ["N", 0.3556, 0.8997, 0.8018], ["Be", 0.7037, 0.4496, 0.9174], ["O", 0.1044, 0.9618, 0.853], ["O", 0.0262, 0.7021, 0.4576], ["Be", 0.5091, 0.9417, 0.1142], ["Be", 0.4772, 0.9933, 0.4998], ["Be", 0.5425, 0.6253, 0.0713], ["O", 0.0789, 0.1382, 0.386], ["O", 0.4798, 0.2711, 0.4622], ["Ti", 0.0519, 0.9744, 0.6999], ["O", 0.44, 0.0862, 0.1452], ["O", 0.6271, 0.9278, 0.1885], ["O", 0.4899, 0.6785, 0.9554], ["Be", 0.5634, 0.6284, 0.2849], ["Be", 0.3912, 0.0447, 0.2715], ["N", 0.9615, 0.3794, 0.0396], ["O", 0.2521, 0.491, 0.1665], ["O", 0.8145, 0.3252, 0.6398], ["Ti", 0.5594, 0.3301, 0.3317], ["N", 0.2351, 0.9212, 0.028], ["Ti", 0.3898, 0.8296, 0.9461], ["Ti", 0.1171, 0.3863, 0.7182], ["Ti", 0.9327, 0.3986, 0.1978], ["Ti", 0.0529, 0.6435, 0.6133], ["Be", 0.25, 0.9862, 0.8726], ["Be", 0.7538, 0.2597, 0.5216], ["O", 0.1699, 0.0588, 0.6356], ["O", 0.3291, 0.7184, 0.4599], ["N", 0.6442, 0.7593, 0.7505], ["Be", 0.9708, 0.4422, 0.8937], ["Ti", 0.4076, 0.3938, 0.7658], ["Be", 0.0421, 0.2008, 0.2572], ["Be", 0.4209, 0.9418, 0.6837], ["Be", 0.2706, 0.8795, 0.1735], ["O", 0.2782, 0.117, 0.9148], ["Be", 0.7607, 0.8019, 0.8286], ["Be", 0.662, 0.9386, 0.9435], ["N", 0.2595, 0.3249, 0.7793], ["O", 0.6522, 0.1696, 0.557], ["O", 0.0459, 0.2875, 0.5872], ["Be", 0.2338, 0.7891, 0.3806], ["O", 0.8983, 0.5844, 0.6394], ["N", 0.2536, 0.0163, 0.2491], ["O", 0.7816, 0.4688, 0.216], ["O", 0.6286, 0.4772, 0.7951], ["O", 0.4825, 0.6268, 0.5715], ["Be", 0.2869, 0.4184, 0.0546], ["O", 0.6372, 0.2017, 0.2404], ["O", 0.2397, 0.7596, 0.2468], ["Be", 0.8429, 0.8683, 0.6191], ["O", 0.6835, 0.556, 0.5933], ["Be", 0.7991, 0.633, 0.548], ["Be", 0.3734, 0.4771, 0.2402], ["O", 0.4851, 0.013, 0.3672], ["Be", 0.823, 0.9246, 0.336], ["Be", 0.9779, 0.0778, 0.0527], ["O", 0.7403, 0.3332, 0.3972], ["O", 0.7617, 0.8376, 0.9665], ["Be", 0.5182, 0.2082, 0.144], ["O", 0.7642, 0.7721, 0.5401], ["O", 0.9711, 0.9442, 0.0552], ["O", 0.5347, 0.2475, 0.0028], ["O", 0.2695, 0.6774, 0.939], ["Be", 0.6142, 0.0026, 0.3062], ["Be", 0.5239, 0.1983, 0.5907], ["O", 0.3315, 0.4617, 0.3906], ["Be", 0.027, 0.863, 0.448], ["O", 0.9249, 0.1038, 0.7244], ["N", 0.4662, 0.3565, 0.1971], ["O", 0.7901, 0.7998, 0.2902], ["O", 0.261, 0.2318, 0.5075], ["Be", 0.3631, 0.7182, 0.2004], ["O", 0.2146, 0.3066, 0.0215], ["O", 0.5858, 0.7145, 0.3997], ["O", 0.446, 0.6051, 0.2063], ["Be", 0.9001, 0.8453, 0.9918], ["Be", 0.9233, 0.219, 0.6173], ["O", 0.7336, 0.9689, 0.6254], ["O", 0.0971, 0.3325, 0.2338], ["Be", 0.9549, 0.1814, 0.8363], ["O", 0.3968, 0.4492, 0.9699], ["O", 0.5298, 0.9308, 0.9753], ["Be", 0.8626, 0.2797, 0.9855], ["O", 0.7247, 0.0088, 0.3867], ["Ti", 0.2521, 0.0785, 0.0905], ["Ti", 0.5621, 0.623, 0.731], ["Be", 0.7966, 0.009, 0.7509], ["Ti", 0.6177, 0.2009, 0.8719], ["Ti", 0.1229, 0.6783, 0.866], ["Be", 0.1594, 0.0111, 0.3554], ["Be", 0.7048, 0.5434, 0.1344], ["O", 0.6951, 0.0519, 0.8554], ["O", 0.6492, 0.6695, 0.1636], ["O", 0.8362, 0.4966, 0.8646], ["O", 0.387, 0.417, 0.6021], ["Be", 0.9555, 0.6161, 0.3678], ["O", 0.8648, 0.1499, 0.5031], ["Be", 0.7328, 0.7403, 0.4016]]}, "structure_after_r2scan": {"lattice_angstrom": [[11.188, 0.013, 0.125], [0.013, 10.833, 0.003], [0.125, 0.003, 11.191]], "sites_fractional": [["O", 0.8641, 0.8715, 0.7614], ["O", 0.518, 0.2582, 0.743], ["O", 0.8932, 0.2164, 0.2488], ["Be", 0.7422, 0.0711, 0.5175], ["O", 0.9477, 0.9556, 0.3743], ["Be", 0.282, 0.1205, 0.5939], ["Be", 0.1263, 0.2292, 0.4916], ["O", 0.0156, 0.7583, 0.9604], ["O", 0.1641, 0.5483, 0.5878], ["Be", 0.2466, 0.2482, 0.9041], ["O", 0.9984, 0.3095, 0.8156], ["O", 0.0112, 0.5318, 0.2625], ["O", 0.4118, 0.8376, 0.1425], ["Be", 0.0828, 0.8934, 0.9927], ["O", 0.5991, 0.5004, 0.3649], ["O", 0.9084, 0.1454, 0.9597], ["Be", 0.3873, 0.5876, 0.9198], ["Be", 0.9537, 0.0873, 0.4213], ["Be", 0.6526, 0.8478, 0.6212], ["Be", 0.4732, 0.7539, 0.4943], ["O", 0.6235, 0.49, 0.0354], ["O", 0.7406, 0.3033, 0.9131], ["Be", 0.0889, 0.2897, 0.0856], ["Be", 0.6879, 0.8126, 0.1956], ["O", 0.0802, 0.1403, 0.1192], ["O", 0.1623, 0.8979, 0.4317], ["O", 0.5115, 0.8758, 0.5726], ["O", 0.4052, 0.5661, 0.7789], ["Be", 0.1343, 0.4674, 0.235], ["Be", 0.5072, 0.3901, 0.0507], ["Ti", 0.3208, 0.5631, 0.522], ["Ti", 0.7895, 0.4761, 0.7106], ["Be", 0.5903, 0.5808, 0.486], ["N", 0.0775, 0.5261, 0.8256], ["Be", 0.7626, 0.1944, 0.3066], ["Be", 0.3535, 0.3332, 0.4862], ["O", 0.1186, 0.7672, 0.7206], ["O", 0.8189, 0.5871, 0.4047], ["O", 0.9823, 0.8606, 0.5788], ["Be", 0.744, 0.4705, 0.355], ["O", 0.4163, 0.0732, 0.6058], ["N", 0.3559, 0.8995, 0.8047], ["Be", 0.7051, 0.4521, 0.9172], ["O", 0.1006, 0.969, 0.8619], ["O", 0.0281, 0.7003, 0.4367], ["Be", 0.5084, 0.9456, 0.1118], ["Be", 0.4792, 0.9979, 0.4987], ["Be", 0.5438, 0.6266, 0.0738], ["O", 0.0802, 0.1407, 0.3865], ["O", 0.4811, 0.2759, 0.4679], ["Ti", 0.059, 0.9539, 0.7076], ["O", 0.4375, 0.0851, 0.143], ["O", 0.6257, 0.9374, 0.1852], ["O", 0.4912, 0.6785, 0.9596], ["Be", 0.5629, 0.627, 0.2862], ["Be", 0.393, 0.0443, 0.2716], ["N", 0.9557, 0.3727, 0.0399], ["O", 0.253, 0.4888, 0.1716], ["O", 0.8167, 0.3296, 0.6416], ["Ti", 0.5603, 0.3241, 0.3316], ["N", 0.2306, 0.9196, 0.0318], ["Ti", 0.3914, 0.829, 0.9473], ["Ti", 0.115, 0.3916, 0.7199], ["Ti", 0.9245, 0.3893, 0.1977], ["Ti", 0.0455, 0.6738, 0.6016], ["Be", 0.2482, 0.9867, 0.8777], ["Be", 0.755, 0.2651, 0.5255], ["O", 0.1712, 0.0458, 0.6405], ["O", 0.3344, 0.7267, 0.4595], ["N", 0.646, 0.7623, 0.7495], ["Be", 0.9696, 0.4405, 0.8975], ["Ti", 0.4009, 0.3928, 0.7655], ["Be", 0.0399, 0.1947, 0.2557], ["Be", 0.4217, 0.9427, 0.6843], ["Be", 0.2685, 0.8786, 0.1747], ["O", 0.2836, 0.1183, 0.9192], ["Be", 0.764, 0.7981, 0.827], ["Be", 0.6626, 0.9366, 0.9389], ["N", 0.2534, 0.3236, 0.7804], ["O", 0.6534, 0.1719, 0.5635], ["O", 0.0474, 0.2927, 0.5867], ["Be", 0.2376, 0.7919, 0.3802], ["O", 0.9023, 0.5933, 0.6339], ["N", 0.2554, 0.0191, 0.2508], ["O", 0.7751, 0.4626, 0.2137], ["O", 0.6349, 0.4811, 0.7961], ["O", 0.4826, 0.6259, 0.5707], ["Be", 0.2849, 0.4206, 0.0558], ["O", 0.6304, 0.1875, 0.2385], ["O", 0.2409, 0.7569, 0.249], ["Be", 0.846, 0.8602, 0.6154], ["O", 0.6852, 0.5527, 0.591], ["Be", 0.7994, 0.6289, 0.5405], ["Be", 0.372, 0.4741, 0.2444], ["O", 0.4882, 0.0217, 0.3668], ["Be", 0.8236, 0.9368, 0.3319], ["Be", 0.9729, 0.0746, 0.0561], ["O", 0.7372, 0.323, 0.3953], ["O", 0.7632, 0.835, 0.963], ["Be", 0.5171, 0.2061, 0.1421], ["O", 0.7626, 0.7704, 0.5347], ["O", 0.9654, 0.9381, 0.0662], ["O", 0.5376, 0.2451, 0.002], ["O", 0.2726, 0.6744, 0.9437], ["Be", 0.6155, 0.035, 0.2909], ["Be", 0.5244, 0.2029, 0.5943], ["O", 0.3305, 0.4611, 0.3938], ["Be", 0.0281, 0.858, 0.4417], ["O", 0.9275, 0.0991, 0.7218], ["N", 0.468, 0.3533, 0.199], ["O", 0.784, 0.8105, 0.2911], ["O", 0.2601, 0.2282, 0.5072], ["Be", 0.3642, 0.7173, 0.2014], ["O", 0.209, 0.3103, 0.0217], ["O", 0.5861, 0.7154, 0.3989], ["O", 0.4475, 0.6037, 0.2099], ["Be", 0.8979, 0.8399, 0.9967], ["Be", 0.9271, 0.2203, 0.6209], ["O", 0.7438, 0.9687, 0.6171], ["O", 0.0909, 0.3292, 0.2303], ["Be", 0.9582, 0.1732, 0.8346], ["O", 0.3971, 0.4452, 0.9718], ["O", 0.5311, 0.9324, 0.9733], ["Be", 0.8592, 0.2741, 0.981], ["O", 0.7357, 0.0455, 0.3684], ["Ti", 0.2499, 0.08, 0.0915], ["Ti", 0.5645, 0.6234, 0.7266], ["Be", 0.8033, 0.0096, 0.7448], ["Ti", 0.6177, 0.2009, 0.868], ["Ti", 0.1281, 0.6786, 0.8691], ["Be", 0.1643, 0.0167, 0.3594], ["Be", 0.7042, 0.5427, 0.1332], ["O", 0.6966, 0.0507, 0.8477], ["O", 0.6492, 0.672, 0.165], ["O", 0.838, 0.5017, 0.8665], ["O", 0.3761, 0.42, 0.6044], ["Be", 0.9518, 0.6135, 0.3576], ["O", 0.8683, 0.1545, 0.5082], ["Be", 0.7293, 0.7438, 0.3996]]}, "run_times": ["r²SCAN and HSE06 on the channel's crystal in our DFT code (4 atoms): 11 s on 16 vCPUs (Intel Xeon).", "melt, quench and vibrations of the glass with PET-MAD, 6 runs (139 atoms): 2,732 to 3,923 s each on 4 vCPUs (AMD EPYC, Intel Xeon).", "r²SCAN relaxation of the glass in our DFT code, 6 runs (139 atoms): 199 to 431 s each on 16 vCPUs (AMD EPYC, Intel Xeon).", "levels of the glass in our DFT code, once with HSE06 and twice with dielectric-dependent PBE0, 6 runs (139 atoms): 222 to 507 s each on 16 vCPUs (AMD EPYC, Intel Xeon).", "melt and quench of the insulator on the channel with PET-MAD, 10 runs (316 atoms): 957 to 1,997 s each on 16 vCPUs (AMD EPYC, Intel Xeon).", "r²SCAN relaxation of the stack in our DFT code, 10 runs (406 atoms): 292 to 930 s each on 16 vCPUs (AMD EPYC, Intel Xeon)."]}